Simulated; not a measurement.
{"formula": "Ca4Pd3Zn", "space_group": "Pmm2", "property": "orbital make-up of the electronic states", "method": {"name": "r²SCAN, with Löwdin's projections of the states", "program": "our DFT code", "known_error": "In our tests on 61 crystals, our DFT code and VASP agreed within 0.05 eV on a centre and 1 point on a share nine times in ten, but another choice of orbitals often changes a share by 10 to 60% of itself, and typically moves a centre by 0.1 eV, or by 0.3 for an early metal's d and 0.7 for a metal's p."}, "notes": ["Our DFT code projects the states on free atoms' orbitals, made orthogonal by Löwdin's method, and our own script averages over energy, so counts and shares are approximate.", "A shell's centre is the mean energy of the middle 80% of its filled states, over all its element's atoms, and its marks are the means around their 10% and 90% points. Its count includes its share of the bonds, so a formally empty shell has one too.", "In our tests against measurement (in arXiv:1505.05245 and arXiv:2007.11150), r²SCAN put the d states of Zn and Cd 1.6 to 3.2 eV too high.", "Energies are from the Fermi level, and states are counted down to −12 eV, or −17 for Zn 3d. A shell may have gaps between its marks, so its centre is a mean and needn't be a level. Weight in a distant band can pull a mark far out, and the centre too.", "Densities of states are of both spins, and are converged to about 5%, except beside narrow peaks and in dips. Those at the Fermi level are averaged over about 0.1 eV, so beside a steep edge they take in its tail.", "The empty d shell of Ca is projected on for the shares, and not for the counts.", "The d shell of Ca is wide enough to take in part of the neighbours' states, so its weight at the Fermi level can be too high."], "caution": "Some of these results are doubtful; see the notes after them.", "values": {"filled_shells": {"Pd 4d": {"electrons_per_atom": 9.7, "centre_eV": -2.79, "lower_mark_eV": -3.5, "upper_mark_eV": -1.8}, "Zn 3d": {"electrons_per_atom": 10.0, "centre_eV": -7.45, "lower_mark_eV": -7.5, "upper_mark_eV": -7.4}}, "states_at_the_fermi_level_per_eV_per_atom": 0.48, "mean_states_per_eV_per_atom_in_ranges_from_the_fermi_level": {"−1.5 to 0 eV": 0.41, "−0.3 to 0 eV": 0.49, "0 to 0.3 eV": 0.38, "0 to 1.5 eV": 0.58}, "shares_at_the_fermi_level_percent": {"Ca 3d": 38, "Pd 4d": 8, "the rest": 54}, "states_at_the_fermi_level_per_eV_per_atom_of_its_element": {"Ca 3d": 0.36, "Pd 4d": 0.11, "Zn 3d": 0.005}}, "structure": {"cell": {"a": 4.05, "b": 4.363, "c": 10.901}, "sites": [["Ca", "1a", 0, 0, 0], ["Ca", "1b", 0, 0.5, 0.2976], ["Ca", "1c", 0.5, 0, 0.5098], ["Ca", "1d", 0.5, 0.5, 0.7771], ["Pd", "1a", 0, 0, 0.7236], ["Pd", "1b", 0, 0.5, 0.5683], ["Pd", "1c", 0.5, 0, 0.2066], ["Zn", "1d", 0.5, 0.5, 0.0857]], "relaxed_in": "r²SCAN", "starting_structure": "a guess, made by putting other elements into a known structure and scaling its cell"}, "ground_state": {"method": "r²SCAN", "program": "our DFT code", "energy_above_hull_meV_per_atom": 42, "magnetic_order": "none"}, "notes_on_the_results": {"notes": ["Within 1.5 eV of the Fermi level the density of states, per eV and atom and averaged over about 0.1 eV, is highest (0.82) at +1.25 eV. Within 1.5 eV of the Fermi level it is lowest (0.23) at −0.50 eV.", "The rest of the states lies in shells that aren't named, such as most elements' outer s, or in no orbital, as between the atoms. At the Fermi level it is so large that the named shells are a poor description. Most metals' empty p shells aren't projected on, so their neighbours' counts and shares take in part of that weight."]}, "run_times": {"this_property": ["Our DFT code, r²SCAN single point with density of states, 2 runs (8 atoms, 288 k-points, 1,440-point k-mesh for the density of states): 68 to 79 s each on 16 vCPUs (Intel Xeon).", "Of these, the runs added for the analysis of the shells (methods run: r²SCAN) used 18 vCPU-minutes.", "Of these, the runs added for the analysis of the Fermi level (methods run: r²SCAN) used 21 vCPU-minutes.", "A calculation may also rest on runs that weren't added for it."]}}